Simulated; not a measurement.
{"formula": "SrLaB12", "space_group": "P4/mmm", "property": "optical response and colour of a metal", "method": {"name": "r²SCAN", "program": "dft", "known_error": "In our tests on 21 metals, its reflectance near 633 nm missed the measured one by 4 percentage points in the median, but by 19 to 28 in copper, TiN and AuAl₂, and in an earlier test by 38 in VN."}, "notes": ["The spectrum is that of independent particles, without local fields or spin–orbit coupling. The free electrons' damping isn't calculated, but taken as 0.1 eV. The transitions between bands are smeared by 0.1 eV, and their lifetimes, which would smooth peaks and dips, are left out.", "A reflectance is a flat surface's at normal incidence, and the colour is that of its mirror reflection in daylight. They and ε are means over polarisations. The film is free-standing and has that mean ε, and the sunlight is AM1.5G. The sphere is far smaller than the wavelength, and a value for a range is a mean over photon energy.", "r²SCAN misplaces the f levels of La, so the transitions from or to them are unreliable.", "The lowest plasmon is taken as the first energy at which ε₁ rises through zero with an ε₂ under 2, or under 5 if that zero is sharp. The strongest peak of energy loss can lie far higher."], "structure": {"cell": {"a": 4.166, "c": 8.34}, "sites": [["Sr", "1a", 0, 0, 0], ["La", "1b", 0, 0, 0.5], ["B", "2h", 0.5, 0.5, 0.1013], ["B", "2h", 0.5, 0.5, 0.3997], ["B", "8t", 0.2015, 0.5, 0.2507]], "relaxed_in": "r²SCAN", "starting_structure": "a calculated one from the Materials Project"}, "values": {"unscreened_plasma_energy_of_free_electrons_eV": 4.07, "least_unscreened_plasma_energy_over_polarisations_eV": 3.59, "polarisation_of_plasmon_and_onset": "across c", "lowest_plasmon_eV": 1.44, "interband_onset_eV": null, "width_of_clear_window_above_plasmon_eV": 0.66, "reflectance_percent": {"450 nm": 29, "550 nm": 26, "633 nm": 18, "650 nm": 16}, "permittivity_at_633_nm": {"ε1": 5.9, "ε2": 0.71}, "interband_ε2": {"0.5 eV": 13, "0.75 eV": 7.6, "1 eV": 2.0, "1.25 eV": 0.83, "1.5 eV": 0.42, "2 eV": 0.57, "3 eV": 5.6, "5 eV": 8.4}, "colour_CIELAB": {"L*": 57, "a*": -9, "b*": -7, "C*": 11}, "sunlight_absorbed_by_an_opaque_piece_percent": 59, "daylight_through_a_10_nm_film_percent": 69, "width_of_hyperbolic_range_eV": 0.0, "absorption_of_a_small_sphere_in_water_um2_per_um3": {"400 to 700 nm": 6.4, "700 to 1350 nm": 20}, "mean_interband_ε2_from_800_to_2500_nm": 4.1}, "ground_state": {"method": "r²SCAN", "program": "dft", "energy_above_hull_meV_per_atom": 0, "magnetic_order": "none"}, "notes_on_the_results": {"notes": ["The free electrons' plasma energy is 4.07 eV (4.3 across c and 3.6 along c). The plasmon is given for light polarised across c, where the crystal conducts best. With the transitions between bands, the lowest plasmon lies at 1.44 eV, where that polarisation's ε₁ rises through zero and ε₂, with the free electrons' part, is 0.74. By axis, the lowest plasmons are: 1.44 eV across c and 1.50 eV along c.", "Up to 8 eV, the mean ε₂ of the transitions between bands has local peaks of 9.9 at 4.4 eV and 8.0 at 7.1 eV. For light polarised across c, the ε₂ of the transitions between bands is already over 1 at 0.3 eV, the lowest energy that is looked at, so no onset is given. But it falls under 1 higher up. Counting only energies below 5 eV, it stays there longest from 0.67 eV, and that stretch ends at 2.10 eV. It stays under 1 from the plasmon up to 2.10 eV, which is a clear window of 0.66 eV.", "Between 0.5 and 5 eV, a small sphere of it in water absorbs with its most prominent peak at 1.26 eV, where its cross-section for each volume is 96 μm² per μm³ and ε is −3.3 + 1.0i for the polarisation that absorbs most. The sphere's plasmon needs ε₁ near −3.5 and a small ε₂.", "From 7.77 eV to 7.88 eV, ε₁ is negative for one polarisation and positive for another, and that is the widest of several such stretches. But to count as hyperbolic it has to be larger in size than ε₂ in both, and no such range is 0.05 eV wide. Within that stretch it comes nearest at 7.80 eV, where ε is 0.20 + 6.6i across c and −0.23 + 7.3i along c."]}, "run_times": {"this_property": ["r²SCAN single point with independent-particle optics (14 atoms, 432 k-points, 66 empty bands, k·p interpolation between the k-points): 5.8 min on 4 vCPUs (AMD EPYC)."]}}